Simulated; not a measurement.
{"formula": "YNi2B2C", "space_group": "I4/mmm", "property": "relaxed structure and ground state", "method": {"name": "r²SCANh", "program": "dft", "in_general": "The crystal is relaxed with density functional theory in a plane-wave PAW code, using r²SCANh, a hybrid of r²SCAN with a tenth of exact exchange, with spin. DFT starts from a learned potential's guess (PET-MAD or PET-OMat) where that lies near the starting structure, and from the starting structure too where the guess goes far. A few collinear magnetic orders are tried wherever a moment survives, and the relaxation keeps the starting symmetry unless such an order lowers it. All this is at 0 K, for perfectly ordered crystals, without zero-point energy, spin–orbit coupling, a Hubbard U or long-range dispersion forces. Here r²SCAN relaxes each crystal first and searches its magnetic orders. r²SCANh then relaxes it again on a coarser k-mesh, and its energy is corrected to the usual mesh by the change that r²SCAN shows between the two. That leaves an error of about 2 meV per atom in an insulator, and up to 20 in a metal. Where both functionals give a crystal no moments and a gap of over 0.15 eV, and r²SCAN shows that the coarser mesh displaces its structure, that is corrected in the same way.", "caveats": ["Elemental Ni's magnetic order and energy are in doubt, since its d orbitals have several states. In our tests in HSE06, a ferromagnet of lower symmetry lay 0.05 eV per atom below the cubic one that was compared."]}, "notes": ["r²SCANh began from r²SCAN's result, and ran on a coarser k-mesh. Its energy is corrected to the usual mesh by the change that r²SCAN shows between the two, which in a metal leaves it uncertain by 5 to 20 meV per atom.", "Elemental Ni's magnetic order and energy are in doubt, since its d orbitals have several states. In our tests in HSE06, a ferromagnet of lower symmetry lay 0.05 eV per atom below the cubic one that was compared."], "structure": {"cell": {"a": 3.528, "c": 10.261}, "sites": [["Y", "2a", 0, 0, 0], ["Ni", "4d", 0, 0.5, 0.25], ["B", "4e", 0, 0, 0.3546], ["C", "2b", 0, 0, 0.5]], "relaxed_in": "r²SCANh", "starting_structure": "a calculated one from the Materials Project", "before_relaxation": {"space_group": "I4/mmm", "cell": {"a": 3.549, "c": 10.373}, "sites": [["Y", "2a", 0, 0, 0], ["Ni", "4d", 0, 0.5, 0.25], ["B", "4e", 0, 0, 0.3561], ["C", "2b", 0, 0, 0.5]]}}, "values": {"volume_Å3_per_atom": 10.65, "density_g_per_cm3": 6.24, "formation_energy_eV_per_atom": -0.546, "band_gap_eV": 0.0, "magnetic_order": "ferromagnetic", "net_spin_moment_μB_per_formula_unit": 0.28, "largest_atomic_spin_moment_μB": 0.14}, "notes_on_the_results": {"notes": ["Relaxed YNi₂B₂C: space group I4/mmm, 6 atoms in the primitive cell, 10.65 Å³ per atom, 6.24 g/cm³", "Neighbours: Y has 4 C at 2.49 Å, 8 B at 2.91 Å, 8 Ni at 3.11 Å and 4 Y at 3.53 Å [2 more B at 3.64 Å]. Ni has 4 B at 2.06 Å, 4 Ni at 2.49 Å and 4 Y at 3.11 Å [NiB₄ tetrahedron, angles 106 to 117°]. B has 1 C at 1.49 Å and 4 Ni at 2.06 Å. C has 2 B at 1.49 Å (180° apart) and 4 Y at 2.49 Å.", "Formation energy: −0.546 eV per atom, from hcp Y (space group P6_3/mmc, ferromagnetic in the lowest state that our search found in r²SCANh, unlike the real metal; the moments lower it by about 75 meV per atom), ferromagnetic fcc Ni (space group Fm-3m), α-rhombohedral B (space group R-3m) and graphite (space group P6_3/mmc).", "Magnetism: ferromagnetic, with a net moment of 0.28 μB per formula unit (μ₀M = 0.052 T). The moments within atomic spheres, whose radii are about 0.4 of each atom's shortest bond and so grow with it, are Ni 0.14 μB. r²SCAN gives smaller moments or none. These came from a start with parallel high spins in r²SCANh, which ended 2 meV per atom below its run from r²SCAN's state, before any atom moved. Opposed spins of that size weren't tried, so they may lie lower.", "r²SCAN had relaxed the crystal to 10.74 Å³ per atom.", "Band gap (r²SCANh): none, so it is a metal."]}, "run_times": {"this_calculation": ["r²SCAN single point, 17 runs: from 3 s (6 atoms, 243 k-points) to 72 s (6 atoms, 1,600 k-points, spin-polarised) on 4 vCPUs, summing to 6.9 min.", "r²SCAN relaxation (6 atoms, 576 k-points, 6 steps): 26 s on 4 vCPUs (Intel Xeon).", "r²SCANh single point, 3 runs (6 atoms, 243 k-points): from 15 s to 39 s (spin-polarised) on 16 vCPUs (AMD EPYC), summing to 88 s.", "r²SCANh relaxation, 2 runs (6 atoms, 243 k-points): 75 s (6 steps) and 4.2 min (spin-polarised, 7 steps) on 16 vCPUs (AMD EPYC).", "Together these used 2.3 vCPU-hours."]}}